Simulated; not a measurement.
{"material": "AuCu on InAlAs₂(001)", "family": "metallic compounds on III–V and II–VI semiconductors", "design": {"semiconductor": "InAlAs2", "face": "(001)", "contact": "AuCu"}, "name": "AuCu on InAlAs₂(001)", "semiconductor": "InAlAs2", "semiconductor_face": "(001)", "contact": "AuCu", "contact_structure": "relaxed from COD 9004223", "contact_space_group": "P4/mmm", "spin": "none, so any magnetic order is left out", "terminating_element": null, "segregated_element": null, "method": "Periodic cells of alternating semiconductor and contact, each with two interfaces and its own orientation of the contact, which takes the strain. The learned potential PET-MAD chose each cell's endings and arrangement. Our DFT code then relaxed all but the semiconductor's middle in r²SCAN (PAW, 480 eV). A barrier joins r²SCAN's Fermi level to the bulk's HSE06 band edges through the electrostatic potential in that middle, with spin–orbit coupling in the valence edge. It and the interface energy are means of the cell's two interfaces. The interface energy is against the bulk semiconductor and the strained contact, whose strain energy is the learned potential's, at the chemical potentials given, which are in the middle of any range that is left free, and against the pure element for any added atoms. That with no reservoir has each cell at the potentials that favour it least, of those that the two crystals allow with the difference between the two mixed elements held as given. A relaxation has settled once its forces are under 0.12 eV/Å and the next step promises under 0.03 eV, or once they are under 0.35 eV/Å and two steps have gained under 0.03 eV.", "check_against_measurements": {"summary": "This method failed its comparison with measurements on such contacts. Against 47 published barriers of cleanly laid contacts on III–V crystals, nearly all pure metals and two on an antimony-covered face, it was 0.30 eV off (root mean square), and 0.19 eV too low on average. The difference between two contacts on one crystal was 0.22 eV off, which is worse than the 0.17 eV of predicting none, though the difference between two semiconductors under one metal did beat that. These compounds, the ordered alloys and interface energies are unchecked. So these values are this method's, and aren't known to be a real contact's.", "properties": {}}, "notes": ["arsenic's chemical potential is against its layers as r²SCAN relaxed them, which lie much further apart than in grey arsenic", "every interface is clean and at 0 K; the search lets the outer 3 to 4 Å of each crystal mix, which for a reactive metal can take up most or all of the contact, as that may be only 11 Å thick", "the search is short and can miss the lowest arrangement, and the barriers have no image lowering or band bending", "the k-mesh is shifted to leave out the zone's centre, so states at a band's very edge aren't sampled; a negative barrier means that the Fermi level lies in the band, and its size is rough", "VASP supplied the band edges' small steps from the k-mesh to the true extrema, and the spin–orbit shift", "the two mixed elements' chemical potentials differ as the energies of formation of InAs and AlAs do, or as nearly as the contact allows", "InAlAs₂ is an ordered crystal, which stands for the alloy with equal parts"], "caution": "Some of these results are doubtful; see the notes after them.", "electron_barrier_eV": 0.67, "hole_barrier_eV": 0.69, "hse06_band_gap_eV": 1.36, "interface_energy_J_per_m2": 0.56, "interface_energy_with_no_reservoir_J_per_m2": 0.79, "values_are": "means over the cells", "cells_without_a_result": 0, "barrier_standard_error_eV": 0.07, "barrier_standard_error_is": "from the 0.14 eV by which such a contact's cells usually scatter", "chemical_potentials_against_the_elements_eV": {"In": -0.37, "Al": -0.85, "As": -0.37, "Au": -0.06, "Cu": -0.06}, "cells": [{"contact_face": "(001)", "contact_strains_percent": [1.8, 1.8], "area_angstrom2": 69.1, "formula": "Al16As32Au40Cu32In20", "electron_barrier_eV": 0.68, "hole_barrier_eV": 0.68, "interface_energy_J_per_m2": 0.43, "k_mesh": [4, 4, 1], "largest_force_eV_per_angstrom": 0.023, "relaxation_settled": true, "thickest_mixed_layer_angstrom": 0.0, "contact_atoms": 72, "contact_atoms_over_3.6_angstrom_from_the_semiconductors": 56, "structure_from_the_learned_potential": {"lattice_angstrom": [[8.311, 0.0, 0.0], [0.0, 8.311, 0.0], [-4.16, -0.033, 41.291]], "species": ["Cu", "Cu", "Cu", "Cu", "Cu", "Cu", "Cu", "Cu", "Au", "Au", "Au", "Au", "Au", "Au", "Au", "Au", "In", "In", "In", "In", "As", "As", "As", "As", "Al", "Al", "Al", "Al", "As", "As", "As", "As", "In", "In", "In", "In", "As", "As", "As", "As", "Al", "Al", "Al", "Al", "As", "As", "As", "As", "In", "In", "In", "In", "As", "As", "As", "As", "Al", "Al", "Al", "Al", "As", "As", "As", "As", "In", "In", "In", "In", "As", "As", "As", "As", "Al", "Al", "Al", "Al", "As", "As", "As", "As", "In", "In", "In", "In", "Au", "Au", "Au", "Au", "Au", "Au", "Au", "Au", "Cu", "Cu", "Cu", "Cu", "Cu", "Cu", "Cu", "Cu", "Au", "Au", "Au", "Au", "Au", "Au", "Au", "Au", "Cu", "Cu", "Cu", "Cu", "Cu", "Cu", "Cu", "Cu", "Au", "Au", "Au", "Au", "Au", "Au", "Au", "Au", "Cu", "Cu", "Cu", "Cu", "Cu", "Cu", "Cu", "Cu", "Au", "Au", "Au", "Au", "Au", "Au", "Au", "Au"], "cartesian_positions_angstrom": [[4.158, 0.017, -13.975], [4.158, 4.17, -13.975], [8.313, 0.014, -13.975], [8.314, 4.172, -13.975], [6.233, 2.091, -13.96], [2.079, 2.092, -13.96], [6.235, 6.247, -13.96], [2.077, 6.246, -13.96], [4.157, 6.25, -12.342], [8.312, 2.093, -12.342], [4.157, 2.094, -12.339], [8.312, 6.249, -12.339], [6.236, 4.17, -12.175], [2.081, 0.014, -12.175], [6.236, 0.014, -12.175], [2.081, 4.17, -12.174], [6.235, 6.248, -10.278], [6.236, 2.093, -10.278], [2.08, 6.248, -10.278], [2.08, 2.092, -10.278], [8.314, 6.238, -8.617], [4.158, 6.238, -8.616], [8.314, 2.083, -8.616], [4.158, 2.083, -8.617], [0.004, 0.005, -7.255], [0.004, 4.161, -7.255], [4.16, 8.317, -7.255], [4.16, 4.161, -7.255], [6.238, 0.0, -5.912], [6.238, 4.156, -5.912], [2.082, 0.0, -5.912], [2.082, 4.156, -5.912], [6.233, 6.233, -4.298], [6.233, 2.078, -4.298], [2.078, 6.233, -4.298], [2.078, 2.078, -4.298], [0.0, 6.233, -2.695], [0.0, 2.078, -2.695], [4.156, 6.233, -2.695], [4.156, 2.078, -2.695], [0.0, 0.0, -1.348], [0.0, 4.156, -1.348], [4.156, 8.311, -1.348], [4.156, 4.156, -1.348], [6.233, 0.0, 0.0], [6.233, 4.156, 0.0], [2.078, 0.0, 0.0], [2.078, 4.156, 0.0], [6.233, 6.233, 1.603], [6.233, 2.078, 1.603], [2.078, 6.233, 1.603], [2.078, 2.078, 1.603], [0.0, 6.233, 3.206], [0.0, 2.078, 3.206], [4.156, 6.233, 3.206], [4.156, 2.078, 3.206], [0.0, 0.0, 4.554], [0.0, 4.156, 4.554], [4.156, 8.311, 4.554], [4.156, 4.156, 4.554], [6.233, -0.006, 5.903], [6.233, 4.15, 5.904], [2.077, -0.006, 5.903], [2.077, 4.15, 5.904], [2.074, 2.072, 7.507], [2.074, 6.228, 7.507], [6.229, 6.228, 7.507], [6.229, 2.072, 7.507], [4.152, 2.069, 9.121], [-0.003, 6.224, 9.121], [8.308, 2.069, 9.121], [4.152, 6.224, 9.121], [8.308, 8.302, 10.462], [4.152, 8.302, 10.462], [8.308, 4.146, 10.463], [4.152, 4.146, 10.463], [6.229, 4.138, 11.825], [2.074, 4.137, 11.825], [6.229, 8.293, 11.825], [2.074, 8.293, 11.825], [2.069, 6.215, 13.484], [6.225, 6.215, 13.484], [2.069, 2.059, 13.484], [6.225, 2.059, 13.484], [8.303, 6.213, 15.383], [8.303, 2.057, 15.383], [4.148, 2.057, 15.383], [4.148, 6.213, 15.383], [6.227, 4.135, 15.548], [2.071, 8.291, 15.548], [2.072, 4.135, 15.548], [6.227, 8.291, 15.549], [6.226, 2.058, 17.167], [2.07, 2.058, 17.167], [6.227, 6.213, 17.167], [2.07, 6.214, 17.167], [8.305, 4.136, 17.185], [8.305, 8.291, 17.185], [4.149, 8.291, 17.185], [4.15, 4.135, 17.185], [2.073, 4.136, 18.871], [8.306, 2.058, 18.865], [2.073, 8.292, 18.872], [8.306, 6.214, 18.865], [6.228, 4.136, 18.872], [4.15, 2.058, 18.865], [6.228, 8.292, 18.871], [4.151, 6.214, 18.864], [8.306, 4.136, 20.562], [6.228, 2.059, 20.557], [8.306, 8.292, 20.562], [6.228, 6.215, 20.557], [4.151, 4.137, 20.562], [2.073, 2.059, 20.557], [4.151, 8.292, 20.562], [2.073, 6.214, 20.557], [2.074, 4.137, 22.25], [8.308, 2.059, 22.252], [2.074, 8.293, 22.25], [8.308, 6.215, 22.251], [6.23, 4.137, 22.25], [4.152, 2.059, 22.251], [6.23, 8.293, 22.25], [4.152, 6.215, 22.252], [8.308, 4.138, 23.939], [6.229, 2.059, 23.943], [8.307, 8.293, 23.939], [6.23, 6.215, 23.943], [4.152, 4.137, 23.939], [2.074, 2.059, 23.943], [4.152, 8.294, 23.939], [2.073, 6.214, 23.943], [2.075, 4.137, 25.637], [8.308, 2.06, 25.627], [2.075, 8.293, 25.636], [8.308, 6.216, 25.629], [6.231, 4.137, 25.636], [4.152, 2.06, 25.629], [6.231, 8.293, 25.637], [4.153, 6.216, 25.626]]}, "structure_relaxed_in_r2scan": {"lattice_angstrom": [[8.311, 0.0, 0.0], [0.0, 8.311, 0.0], [-4.163, -0.031, 41.182]], "species": ["Cu", "Cu", "Cu", "Cu", "Cu", "Cu", "Cu", "Cu", "Au", "Au", "Au", "Au", "Au", "Au", "Au", "Au", "In", "In", "In", "In", "As", "As", "As", "As", "Al", "Al", "Al", "Al", "As", "As", "As", "As", "In", "In", "In", "In", "As", "As", "As", "As", "Al", "Al", "Al", "Al", "As", "As", "As", "As", "In", "In", "In", "In", "As", "As", "As", "As", "Al", "Al", "Al", "Al", "As", "As", "As", "As", "In", "In", "In", "In", "As", "As", "As", "As", "Al", "Al", "Al", "Al", "As", "As", "As", "As", "In", "In", "In", "In", "Au", "Au", "Au", "Au", "Au", "Au", "Au", "Au", "Cu", "Cu", "Cu", "Cu", "Cu", "Cu", "Cu", "Cu", "Au", "Au", "Au", "Au", "Au", "Au", "Au", "Au", "Cu", "Cu", "Cu", "Cu", "Cu", "Cu", "Cu", "Cu", "Au", "Au", "Au", "Au", "Au", "Au", "Au", "Au", "Cu", "Cu", "Cu", "Cu", "Cu", "Cu", "Cu", "Cu", "Au", "Au", "Au", "Au", "Au", "Au", "Au", "Au"], "cartesian_positions_angstrom": [[4.158, 0.015, -13.938], [4.157, 4.169, -13.938], [8.313, 0.013, -13.938], [8.314, 4.171, -13.938], [6.234, 2.09, -13.935], [2.08, 2.091, -13.935], [6.236, 6.247, -13.935], [2.078, 6.246, -13.935], [4.157, 6.247, -12.332], [8.313, 2.091, -12.332], [4.157, 2.092, -12.33], [8.313, 6.247, -12.33], [6.235, 4.168, -12.151], [2.08, 0.013, -12.151], [6.235, 0.013, -12.15], [2.08, 4.168, -12.15], [6.235, 6.245, -10.284], [6.236, 2.09, -10.284], [2.08, 6.245, -10.284], [2.079, 2.089, -10.284], [8.313, 6.238, -8.626], [4.157, 6.238, -8.625], [8.313, 2.083, -8.625], [4.157, 2.083, -8.626], [0.002, 0.004, -7.267], [0.002, 4.16, -7.267], [4.158, 8.316, -7.267], [4.158, 4.16, -7.267], [6.235, 0.001, -5.906], [6.235, 4.156, -5.906], [2.08, 0.001, -5.906], [2.08, 4.156, -5.906], [6.233, 6.233, -4.298], [6.233, 2.078, -4.298], [2.078, 6.233, -4.298], [2.078, 2.078, -4.298], [0.0, 6.233, -2.695], [0.0, 2.078, -2.695], [4.156, 6.233, -2.695], [4.156, 2.078, -2.695], [0.0, 0.0, -1.348], [0.0, 4.156, -1.348], [4.156, 8.311, -1.348], [4.156, 4.156, -1.348], [6.233, 0.0, 0.0], [6.233, 4.156, 0.0], [2.078, 0.0, 0.0], [2.078, 4.156, 0.0], [6.233, 6.233, 1.603], [6.233, 2.078, 1.603], [2.078, 6.233, 1.603], [2.078, 2.078, 1.603], [0.0, 6.233, 3.206], [0.0, 2.078, 3.206], [4.156, 6.233, 3.206], [4.156, 2.078, 3.206], [0.0, 0.0, 4.554], [0.0, 4.156, 4.554], [4.156, 8.311, 4.554], [4.156, 4.156, 4.554], [6.233, -0.004, 5.914], [6.233, 4.152, 5.914], [2.077, -0.004, 5.914], [2.077, 4.152, 5.914], [2.074, 2.073, 7.522], [2.074, 6.229, 7.522], [6.23, 6.229, 7.522], [6.23, 2.073, 7.522], [4.152, 2.07, 9.131], [-0.004, 6.225, 9.131], [8.308, 2.07, 9.131], [4.152, 6.225, 9.131], [8.307, 8.302, 10.494], [4.151, 8.303, 10.494], [8.307, 4.147, 10.494], [4.151, 4.147, 10.494], [6.229, 4.143, 11.856], [2.073, 4.143, 11.856], [6.229, 8.298, 11.856], [2.073, 8.298, 11.856], [2.071, 6.219, 13.518], [6.226, 6.22, 13.518], [2.071, 2.064, 13.518], [6.227, 2.064, 13.518], [8.304, 6.216, 15.39], [8.304, 2.06, 15.39], [4.149, 2.06, 15.39], [4.149, 6.216, 15.39], [6.227, 4.138, 15.574], [2.071, 8.294, 15.574], [2.071, 4.138, 15.575], [6.226, 8.294, 15.575], [6.226, 2.06, 17.183], [2.071, 2.06, 17.183], [6.227, 6.216, 17.183], [2.07, 6.216, 17.183], [8.304, 4.138, 17.186], [8.305, 8.293, 17.186], [4.149, 8.294, 17.186], [4.149, 4.137, 17.186], [2.071, 4.138, 18.874], [8.305, 2.06, 18.868], [2.071, 8.294, 18.874], [8.305, 6.216, 18.869], [6.227, 4.138, 18.874], [4.149, 2.06, 18.869], [6.227, 8.293, 18.874], [4.149, 6.216, 18.868], [8.305, 4.137, 20.544], [6.228, 2.06, 20.546], [8.305, 8.294, 20.544], [6.227, 6.216, 20.546], [4.149, 4.139, 20.544], [2.071, 2.06, 20.546], [4.149, 8.293, 20.544], [2.073, 6.216, 20.546], [2.072, 4.138, 22.213], [8.306, 2.06, 22.234], [2.072, 8.294, 22.214], [8.306, 6.216, 22.232], [6.228, 4.138, 22.214], [4.15, 2.06, 22.232], [6.228, 8.294, 22.213], [4.15, 6.216, 22.234], [8.306, 4.14, 23.901], [6.227, 2.06, 23.898], [8.305, 8.293, 23.901], [6.229, 6.216, 23.898], [4.15, 4.137, 23.901], [2.073, 2.06, 23.898], [4.15, 8.295, 23.901], [2.071, 6.215, 23.898], [2.073, 4.138, 25.572], [8.306, 2.061, 25.564], [2.073, 8.294, 25.57], [8.306, 6.216, 25.566], [6.228, 4.138, 25.57], [4.15, 2.061, 25.566], [6.228, 8.294, 25.572], [4.15, 6.216, 25.564]]}}, {"contact_face": "(001)", "contact_strains_percent": [-4.0, -4.0], "area_angstrom2": 69.1, "formula": "Al16As32Au36Cu27In20", "electron_barrier_eV": 0.67, "hole_barrier_eV": 0.69, "interface_energy_J_per_m2": 0.49, "k_mesh": [4, 4, 1], "largest_force_eV_per_angstrom": 0.045, "relaxation_settled": true, "thickest_mixed_layer_angstrom": 0.0, "contact_atoms": 63, "contact_atoms_over_3.6_angstrom_from_the_semiconductors": 45, "structure_from_the_learned_potential": {"lattice_angstrom": [[8.311, 0.0, 0.0], [0.0, 8.311, 0.0], [-2.105, -3.517, 39.432]], "species": ["Cu", "Cu", "Cu", "Cu", "Cu", "Cu", "Cu", "Cu", "Cu", "Au", "Au", "Au", "Au", "Au", "Au", "Au", "Au", "Au", "In", "In", "In", "In", "As", "As", "As", "As", "Al", "Al", "Al", "Al", "As", "As", "As", "As", "In", "In", "In", "In", "As", "As", "As", "As", "Al", "Al", "Al", "Al", "As", "As", "As", "As", "In", "In", "In", "In", "As", "As", "As", "As", "Al", "Al", "Al", "Al", "As", "As", "As", "As", "In", "In", "In", "In", "As", "As", "As", "As", "Al", "Al", "Al", "Al", "As", "As", "As", "As", "In", "In", "In", "In", "Au", "Au", "Au", "Au", "Au", "Au", "Au", "Au", "Au", "Cu", "Cu", "Cu", "Cu", "Cu", "Cu", "Cu", "Cu", "Cu", "Au", "Au", "Au", "Au", "Au", "Au", "Au", "Au", "Au", "Cu", "Cu", "Cu", "Cu", "Cu", "Cu", "Cu", "Cu", "Cu", "Au", "Au", "Au", "Au", "Au", "Au", "Au", "Au", "Au"], "cartesian_positions_angstrom": [[3.513, 4.163, -14.403], [0.68, 4.164, -14.401], [6.253, 4.163, -14.386], [6.249, 6.976, -14.353], [6.25, 1.349, -14.354], [0.706, 7.017, -14.328], [0.705, 1.308, -14.329], [3.492, 1.302, -14.326], [3.492, 7.021, -14.324], [2.097, 2.802, -12.613], [2.095, 5.524, -12.61], [4.854, 2.792, -12.538], [4.853, 5.531, -12.535], [7.648, 5.534, -12.532], [7.65, 2.795, -12.533], [7.636, 0.009, -12.368], [4.873, 0.006, -12.346], [2.098, 0.009, -12.262], [6.241, 1.728, -10.324], [6.242, 6.606, -10.326], [2.078, 1.742, -10.118], [2.081, 6.594, -10.118], [8.268, 6.268, -8.623], [4.208, 2.056, -8.626], [4.21, 6.264, -8.628], [8.266, 2.056, -8.62], [-0.01, 0.006, -7.22], [-0.012, 4.163, -7.284], [4.175, 8.316, -7.224], [4.174, 4.162, -7.286], [6.237, -0.0, -5.882], [6.236, 4.156, -5.918], [2.084, 0.0, -5.904], [2.081, 4.156, -5.942], [6.233, 6.233, -4.298], [6.233, 2.078, -4.298], [2.078, 6.233, -4.298], [2.078, 2.078, -4.298], [0.0, 6.233, -2.695], [0.0, 2.078, -2.695], [4.156, 6.233, -2.695], [4.156, 2.078, -2.695], [0.0, 0.0, -1.348], [0.0, 4.156, -1.348], [4.156, 8.311, -1.348], [4.156, 4.156, -1.348], [6.233, 0.0, 0.0], [6.233, 4.156, 0.0], [2.078, 0.0, 0.0], [2.078, 4.156, 0.0], [6.233, 6.233, 1.603], [6.233, 2.078, 1.603], [2.078, 6.233, 1.603], [2.078, 2.078, 1.603], [0.0, 6.233, 3.206], [0.0, 2.078, 3.206], [4.156, 6.233, 3.206], [4.156, 2.078, 3.206], [0.0, 0.0, 4.554], [0.0, 4.156, 4.554], [4.156, 8.311, 4.554], [4.156, 4.156, 4.554], [6.228, 0.002, 5.905], [6.228, 4.141, 5.905], [2.083, 0.002, 5.905], [2.083, 4.141, 5.905], [2.087, 6.227, 7.49], [6.217, 6.226, 7.489], [6.216, 2.071, 7.521], [2.088, 2.071, 7.522], [-0.002, 6.221, 9.071], [8.308, 2.066, 9.116], [4.153, 6.22, 9.126], [4.153, 2.067, 9.174], [8.308, 4.164, 10.424], [8.308, 8.278, 10.425], [4.153, 8.276, 10.501], [4.151, 4.165, 10.506], [2.047, 8.236, 11.834], [6.26, 4.186, 11.836], [6.258, 8.237, 11.836], [2.043, 4.184, 11.839], [1.718, 2.052, 13.326], [6.584, 2.057, 13.325], [1.698, 6.209, 13.538], [6.6, 6.209, 13.537], [8.306, 2.027, 15.478], [-0.004, 7.565, 15.565], [-0.004, 4.8, 15.583], [2.782, 4.79, 15.74], [5.521, 4.789, 15.74], [2.784, 7.585, 15.748], [5.521, 7.585, 15.749], [2.79, 2.032, 15.815], [5.51, 2.031, 15.816], [1.294, 0.64, 17.535], [7.008, 0.641, 17.536], [1.298, 3.419, 17.54], [7.003, 3.419, 17.541], [1.339, 6.186, 17.564], [6.96, 6.186, 17.565], [4.15, 6.184, 17.598], [4.149, 3.444, 17.612], [4.149, 0.621, 17.614], [8.306, 2.028, 19.448], [8.306, 7.57, 19.458], [8.306, 4.802, 19.458], [5.546, 2.029, 19.421], [5.545, 7.573, 19.442], [5.545, 4.802, 19.441], [2.754, 2.029, 19.422], [2.756, 7.572, 19.443], [2.756, 4.802, 19.442], [6.922, 0.648, 21.332], [6.921, 6.19, 21.329], [6.92, 3.409, 21.321], [4.149, 0.65, 21.314], [4.149, 6.19, 21.31], [4.149, 3.408, 21.303], [1.376, 0.648, 21.333], [1.376, 6.19, 21.329], [1.377, 3.408, 21.321], [8.305, 2.039, 23.226], [8.305, 7.562, 23.228], [8.305, 4.799, 23.198], [5.532, 2.038, 23.2], [5.532, 7.564, 23.199], [5.531, 4.8, 23.181], [2.767, 2.038, 23.2], [2.767, 7.564, 23.199], [2.768, 4.8, 23.18]]}, "structure_relaxed_in_r2scan": {"lattice_angstrom": [[8.311, 0.0, 0.0], [0.0, 8.311, 0.0], [-2.101, -3.53, 39.353]], "species": ["Cu", "Cu", "Cu", "Cu", "Cu", "Cu", "Cu", "Cu", "Cu", "Au", "Au", "Au", "Au", "Au", "Au", "Au", "Au", "Au", "In", "In", "In", "In", "As", "As", "As", "As", "Al", "Al", "Al", "Al", "As", "As", "As", "As", "In", "In", "In", "In", "As", "As", "As", "As", "Al", "Al", "Al", "Al", "As", "As", "As", "As", "In", "In", "In", "In", "As", "As", "As", "As", "Al", "Al", "Al", "Al", "As", "As", "As", "As", "In", "In", "In", "In", "As", "As", "As", "As", "Al", "Al", "Al", "Al", "As", "As", "As", "As", "In", "In", "In", "In", "Au", "Au", "Au", "Au", "Au", "Au", "Au", "Au", "Au", "Cu", "Cu", "Cu", "Cu", "Cu", "Cu", "Cu", "Cu", "Cu", "Au", "Au", "Au", "Au", "Au", "Au", "Au", "Au", "Au", "Cu", "Cu", "Cu", "Cu", "Cu", "Cu", "Cu", "Cu", "Cu", "Au", "Au", "Au", "Au", "Au", "Au", "Au", "Au", "Au"], "cartesian_positions_angstrom": [[3.534, 4.166, -14.376], [0.659, 4.166, -14.375], [6.254, 4.171, -14.363], [6.252, 6.971, -14.336], [6.252, 1.357, -14.335], [0.699, 7.015, -14.3], [0.694, 1.315, -14.295], [3.501, 1.313, -14.294], [3.497, 7.017, -14.299], [2.096, 2.811, -12.597], [2.096, 5.515, -12.594], [4.855, 2.797, -12.518], [4.856, 5.532, -12.512], [7.648, 5.534, -12.508], [7.649, 2.797, -12.513], [7.624, 0.007, -12.38], [4.882, 0.006, -12.372], [2.097, 0.003, -12.342], [6.242, 1.692, -10.343], [6.241, 6.652, -10.334], [2.084, 1.627, -10.135], [2.083, 6.713, -10.125], [8.266, 6.242, -8.634], [4.213, 2.059, -8.633], [4.212, 6.241, -8.635], [8.266, 2.059, -8.632], [-0.013, -0.005, -7.242], [-0.012, 4.152, -7.288], [4.177, 8.306, -7.244], [4.174, 4.152, -7.289], [6.236, -0.001, -5.878], [6.236, 4.155, -5.904], [2.082, -0.0, -5.904], [2.08, 4.155, -5.93], [6.233, 6.233, -4.298], [6.233, 2.078, -4.298], [2.078, 6.233, -4.298], [2.078, 2.078, -4.298], [0.0, 6.233, -2.695], [0.0, 2.078, -2.695], [4.156, 6.233, -2.695], [4.156, 2.078, -2.695], [0.0, 0.0, -1.348], [0.0, 4.156, -1.348], [4.156, 8.311, -1.348], [4.156, 4.156, -1.348], [6.233, 0.0, 0.0], [6.233, 4.156, 0.0], [2.078, 0.0, 0.0], [2.078, 4.156, 0.0], [6.233, 6.233, 1.603], [6.233, 2.078, 1.603], [2.078, 6.233, 1.603], [2.078, 2.078, 1.603], [0.0, 6.233, 3.206], [0.0, 2.078, 3.206], [4.156, 6.233, 3.206], [4.156, 2.078, 3.206], [0.0, 0.0, 4.554], [0.0, 4.156, 4.554], [4.156, 8.311, 4.554], [4.156, 4.156, 4.554], [6.23, 0.004, 5.913], [6.23, 4.143, 5.911], [2.081, 0.005, 5.913], [2.08, 4.144, 5.911], [2.088, 6.228, 7.503], [6.222, 6.228, 7.503], [6.222, 2.074, 7.536], [2.088, 2.074, 7.535], [-0.0, 6.224, 9.08], [8.311, 2.072, 9.128], [4.155, 6.222, 9.122], [4.155, 2.072, 9.169], [8.312, 4.171, 10.46], [8.312, 8.28, 10.455], [4.156, 8.28, 10.508], [4.156, 4.17, 10.518], [2.063, 8.245, 11.848], [6.254, 4.195, 11.857], [6.25, 8.246, 11.848], [2.059, 4.194, 11.858], [1.686, 2.059, 13.372], [6.621, 2.06, 13.372], [1.688, 6.219, 13.57], [6.618, 6.22, 13.57], [8.309, 2.029, 15.542], [-0.002, 7.573, 15.571], [-0.002, 4.808, 15.595], [2.783, 4.795, 15.758], [5.525, 4.795, 15.758], [2.784, 7.589, 15.755], [5.524, 7.589, 15.755], [2.796, 2.031, 15.843], [5.511, 2.031, 15.842], [1.294, 0.627, 17.543], [7.013, 0.627, 17.543], [1.303, 3.43, 17.539], [7.004, 3.43, 17.538], [1.34, 6.195, 17.562], [6.967, 6.195, 17.562], [4.154, 6.195, 17.589], [4.154, 3.453, 17.615], [4.154, 0.603, 17.624], [8.309, 2.035, 19.44], [8.309, 7.562, 19.459], [8.309, 4.803, 19.466], [5.551, 2.028, 19.415], [5.55, 7.572, 19.446], [5.548, 4.8, 19.428], [2.756, 2.028, 19.415], [2.757, 7.572, 19.446], [2.758, 4.8, 19.429], [6.935, 0.644, 21.303], [6.923, 6.187, 21.318], [6.918, 3.407, 21.299], [4.153, 0.654, 21.288], [4.153, 6.189, 21.281], [4.153, 3.396, 21.272], [1.371, 0.644, 21.303], [1.382, 6.188, 21.318], [1.387, 3.407, 21.3], [8.308, 2.033, 23.179], [8.308, 7.553, 23.197], [8.308, 4.795, 23.167], [5.542, 2.034, 23.154], [5.538, 7.557, 23.152], [5.532, 4.795, 23.134], [2.763, 2.033, 23.154], [2.767, 7.557, 23.153], [2.774, 4.795, 23.134]]}}, {"contact_face": "(001)", "contact_strains_percent": [1.8, 1.8], "area_angstrom2": 86.3, "formula": "Al20As40Au50Cu40In26", "electron_barrier_eV": 0.63, "hole_barrier_eV": 0.74, "interface_energy_J_per_m2": 0.62, "rough_electron_barriers_at_the_semiconductors_upper_and_lower_faces_from_the_field_in_its_middle_eV": [0.7, 0.55], "k_mesh": [4, 4, 1], "largest_force_eV_per_angstrom": 0.031, "relaxation_settled": true, "thickest_mixed_layer_angstrom": 0.0, "contact_atoms": 90, "contact_atoms_over_3.6_angstrom_from_the_semiconductors": 69, "structure_from_the_learned_potential": {"lattice_angstrom": [[4.156, 8.311, 0.0], [-8.311, 4.156, 0.0], [0.642, -4.033, 41.596]], "species": ["Cu", "Cu", "Cu", "Cu", "Cu", "Cu", "Cu", "Cu", "Cu", "Cu", "Au", "Au", "Au", "Au", "Au", "Au", "Au", "Au", "Au", "Au", "In", "In", "In", "In", "In", "In", "As", "As", "As", "As", "As", "Al", "Al", "Al", "Al", "Al", "As", "As", "As", "As", "As", "In", "In", "In", "In", "In", "As", "As", "As", "As", "As", "Al", "Al", "Al", "Al", "Al", "As", "As", "As", "As", "As", "In", "In", "In", "In", "In", "As", "As", "As", "As", "As", "Al", "Al", "Al", "Al", "Al", "As", "As", "As", "As", "As", "In", "In", "In", "In", "In", "As", "As", "As", "As", "As", "Al", "Al", "Al", "Al", "Al", "As", "As", "As", "As", "As", "In", "In", "In", "In", "In", "Au", "Au", "Au", "Au", "Au", "Au", "Au", "Au", "Au", "Au", "Cu", "Cu", "Cu", "Cu", "Cu", "Cu", "Cu", "Cu", "Cu", "Cu", "Au", "Au", "Au", "Au", "Au", "Au", "Au", "Au", "Au", "Au", "Cu", "Cu", "Cu", "Cu", "Cu", "Cu", "Cu", "Cu", "Cu", "Cu", "Au", "Au", "Au", "Au", "Au", "Au", "Au", "Au", "Au", "Au", "Cu", "Cu", "Cu", "Cu", "Cu", "Cu", "Cu", "Cu", "Cu", "Cu", "Au", "Au", "Au", "Au", "Au", "Au", "Au", "Au", "Au", "Au"], "cartesian_positions_angstrom": [[-0.042, 4.17, -14.262], [-5.351, 7.938, -14.226], [-3.045, 4.56, -14.222], [-2.582, 7.58, -14.201], [-5.808, 4.933, -14.201], [0.396, 7.182, -14.145], [-0.48, 1.173, -14.144], [3.354, 6.756, -14.11], [-2.114, 10.408, -14.121], [0.71, 9.911, -14.104], [-1.332, 5.831, -12.687], [1.248, 2.511, -12.682], [1.689, 5.418, -12.559], [-1.778, 2.929, -12.55], [-4.19, 6.263, -12.484], [-3.804, 9.163, -12.423], [-4.593, 3.36, -12.408], [2.035, 8.332, -12.331], [-7.476, 3.78, -12.321], [-0.917, 8.719, -12.317], [-0.037, 4.174, -10.77], [-2.083, 10.405, -10.345], [-6.149, 5.489, -10.374], [-2.15, 7.01, -10.35], [2.114, 6.704, -10.138], [-2.115, 1.631, -10.122], [0.088, 2.05, -8.646], [-0.073, 6.27, -8.639], [-4.154, 6.242, -8.727], [-4.12, 10.398, -8.61], [-0.042, 10.397, -8.602], [-4.081, 4.192, -7.296], [-4.223, 8.291, -7.3], [0.046, -0.013, -7.212], [0.007, 4.159, -7.267], [-0.042, 8.34, -7.21], [-6.168, 4.168, -5.918], [-6.249, 8.314, -5.909], [2.081, 8.312, -5.914], [-2.052, 4.153, -5.911], [-2.139, 8.3, -5.918], [-2.078, 10.389, -4.298], [-6.233, 6.233, -4.298], [2.078, 6.233, -4.298], [-2.078, 2.078, -4.298], [-2.078, 6.233, -4.298], [-4.156, 2.078, -2.695], [-4.156, 6.233, -2.695], [-4.156, 10.389, -2.695], [0.0, 2.078, -2.695], [0.0, 6.233, -2.695], [-4.156, 4.156, -1.348], [-4.156, 8.311, -1.348], [0.0, 0.0, -1.348], [0.0, 4.156, -1.348], [0.0, 8.311, -1.348], [-6.233, 4.156, 0.0], [-6.233, 8.311, 0.0], [2.078, 8.311, 0.0], [-2.078, 4.156, 0.0], [-2.078, 8.311, 0.0], [-2.078, 10.389, 1.603], [-6.233, 6.233, 1.603], [2.078, 6.233, 1.603], [-2.078, 2.078, 1.603], [-2.078, 6.233, 1.603], [-4.156, 2.078, 3.206], [-4.156, 6.233, 3.206], [-4.156, 10.389, 3.206], [0.0, 2.078, 3.206], [0.0, 6.233, 3.206], [-4.156, 4.156, 4.554], [-4.156, 8.311, 4.554], [0.0, 0.0, 4.554], [0.0, 4.156, 4.554], [0.0, 8.311, 4.554], [-6.234, 4.148, 5.912], [-6.234, 8.292, 5.896], [2.08, 8.314, 5.906], [-2.081, 4.139, 5.905], [-2.078, 8.317, 5.897], [-2.1, 6.233, 7.485], [2.09, 6.219, 7.485], [-6.259, 6.228, 7.518], [-2.063, 10.38, 7.52], [-2.084, 2.071, 7.528], [-0.004, 6.222, 9.055], [-4.167, 6.272, 9.118], [-4.152, 10.327, 9.12], [-0.009, 2.025, 9.151], [-4.155, 2.108, 9.153], [-0.022, 4.16, 10.409], [0.011, 8.282, 10.411], [-4.178, 4.229, 10.477], [-4.141, 12.371, 10.475], [-4.16, 8.298, 10.536], [-2.072, 4.246, 11.801], [2.065, 8.178, 11.794], [2.005, 4.145, 11.848], [-2.02, 8.271, 11.849], [-6.237, 4.141, 11.87], [-2.093, 2.054, 13.22], [-1.455, 10.348, 13.371], [-6.869, 6.237, 13.39], [1.697, 6.157, 13.542], [-1.727, 6.257, 13.556], [-0.512, 1.806, 15.391], [-3.679, 2.224, 15.391], [-0.21, 4.714, 15.475], [0.172, 7.626, 15.471], [-5.606, 8.419, 15.554], [-2.749, 8.073, 15.57], [-3.15, 5.115, 15.648], [3.115, 7.226, 15.655], [-2.409, 10.967, 15.814], [-5.944, 5.508, 15.812], [-1.882, 3.365, 17.155], [1.839, 8.977, 17.152], [0.968, 3.09, 17.252], [1.414, 5.931, 17.242], [-1.455, 6.398, 17.244], [-1.0, 9.246, 17.252], [-4.043, 9.63, 17.322], [-4.321, 6.856, 17.322], [-4.71, 3.799, 17.33], [-7.794, 4.378, 17.33], [-3.101, 5.119, 18.956], [-3.528, 2.193, 18.977], [0.216, 7.618, 18.939], [-0.256, 4.716, 18.942], [-6.032, 5.548, 18.948], [-2.321, 10.939, 18.947], [-2.686, 8.047, 18.999], [-0.668, 1.832, 18.972], [3.058, 7.218, 18.95], [-5.667, 8.444, 19.004], [-4.801, 3.876, 20.638], [-1.04, 9.3, 20.66], [-1.457, 6.376, 20.662], [-1.896, 3.467, 20.677], [-7.715, 4.299, 20.635], [-3.977, 9.715, 20.641], [-4.379, 6.78, 20.642], [1.858, 8.866, 20.676], [1.419, 5.964, 20.658], [0.995, 3.033, 20.657], [-3.152, 5.133, 22.339], [-3.555, 2.225, 22.362], [0.198, 7.625, 22.348], [-0.227, 4.704, 22.344], [-6.056, 5.538, 22.34], [-2.312, 10.958, 22.347], [-2.724, 8.051, 22.325], [-0.64, 1.791, 22.368], [3.11, 7.204, 22.351], [-5.632, 8.448, 22.324], [-4.823, 3.904, 24.047], [-1.064, 9.283, 24.025], [-1.48, 6.379, 23.994], [-1.893, 3.473, 24.03], [-7.707, 4.295, 24.09], [-3.968, 9.701, 24.041], [-4.399, 6.813, 24.019], [1.868, 8.848, 24.052], [1.447, 5.938, 24.021], [1.02, 3.044, 24.046], [-3.132, 5.181, 25.694], [-3.553, 2.22, 25.68], [0.177, 7.573, 25.694], [-0.248, 4.72, 25.714], [-6.022, 5.585, 25.771], [-2.294, 10.922, 25.752], [-2.704, 8.033, 25.716], [-0.657, 1.826, 25.756], [3.069, 7.164, 25.769], [-5.632, 8.455, 25.737]]}, "structure_relaxed_in_r2scan": {"lattice_angstrom": [[4.156, 8.311, 0.0], [-8.311, 4.156, 0.0], [0.616, -4.036, 41.534]], "species": ["Cu", "Cu", "Cu", "Cu", "Cu", "Cu", "Cu", "Cu", "Cu", "Cu", "Au", "Au", "Au", "Au", "Au", "Au", "Au", "Au", "Au", "Au", "In", "In", "In", "In", "In", "In", "As", "As", "As", "As", "As", "Al", "Al", "Al", "Al", "Al", "As", "As", "As", "As", "As", "In", "In", "In", "In", "In", "As", "As", "As", "As", "As", "Al", "Al", "Al", "Al", "Al", "As", "As", "As", "As", "As", "In", "In", "In", "In", "In", "As", "As", "As", "As", "As", "Al", "Al", "Al", "Al", "Al", "As", "As", "As", "As", "As", "In", "In", "In", "In", "In", "As", "As", "As", "As", "As", "Al", "Al", "Al", "Al", "Al", "As", "As", "As", "As", "As", "In", "In", "In", "In", "In", "Au", "Au", "Au", "Au", "Au", "Au", "Au", "Au", "Au", "Au", "Cu", "Cu", "Cu", "Cu", "Cu", "Cu", "Cu", "Cu", "Cu", "Cu", "Au", "Au", "Au", "Au", "Au", "Au", "Au", "Au", "Au", "Au", "Cu", "Cu", "Cu", "Cu", "Cu", "Cu", "Cu", "Cu", "Cu", "Cu", "Au", "Au", "Au", "Au", "Au", "Au", "Au", "Au", "Au", "Au", "Cu", "Cu", "Cu", "Cu", "Cu", "Cu", "Cu", "Cu", "Cu", "Cu", "Au", "Au", "Au", "Au", "Au", "Au", "Au", "Au", "Au", "Au"], "cartesian_positions_angstrom": [[-0.026, 4.172, -14.247], [-5.303, 7.944, -14.222], [-3.065, 4.557, -14.218], [-2.586, 7.583, -14.209], [-5.777, 4.926, -14.208], [0.395, 7.187, -14.108], [-0.453, 1.165, -14.102], [3.399, 6.774, -14.083], [-2.1, 10.405, -14.116], [0.696, 9.89, -14.079], [-1.35, 5.832, -12.7], [1.293, 2.511, -12.695], [1.73, 5.422, -12.576], [-1.792, 2.927, -12.571], [-4.181, 6.254, -12.495], [-3.772, 9.173, -12.416], [-4.599, 3.333, -12.406], [2.054, 8.325, -12.312], [-7.448, 3.801, -12.288], [-0.922, 8.697, -12.286], [-0.021, 4.165, -10.836], [-2.091, 10.413, -10.326], [-6.175, 5.504, -10.351], [-2.164, 6.99, -10.339], [2.095, 6.692, -10.14], [-2.13, 1.643, -10.138], [0.07, 2.055, -8.628], [-0.089, 6.27, -8.622], [-4.168, 6.236, -8.713], [-4.136, 10.388, -8.599], [-0.049, 10.396, -8.588], [-4.094, 4.186, -7.288], [-4.23, 8.288, -7.291], [0.032, -0.015, -7.217], [-0.006, 4.16, -7.258], [-0.05, 8.335, -7.208], [-6.181, 4.165, -5.909], [-6.259, 8.316, -5.899], [2.072, 8.312, -5.908], [-2.064, 4.153, -5.899], [-2.146, 8.304, -5.906], [-2.078, 10.389, -4.298], [-6.233, 6.233, -4.298], [2.078, 6.233, -4.298], [-2.078, 2.078, -4.298], [-2.078, 6.233, -4.298], [-4.156, 2.078, -2.695], [-4.156, 6.233, -2.695], [-4.156, 10.389, -2.695], [0.0, 2.078, -2.695], [0.0, 6.233, -2.695], [-4.156, 4.156, -1.348], [-4.156, 8.311, -1.348], [0.0, 0.0, -1.348], [0.0, 4.156, -1.348], [0.0, 8.311, -1.348], [-6.233, 4.156, 0.0], [-6.233, 8.311, 0.0], [2.078, 8.311, 0.0], [-2.078, 4.156, 0.0], [-2.078, 8.311, 0.0], [-2.078, 10.389, 1.603], [-6.233, 6.233, 1.603], [2.078, 6.233, 1.603], [-2.078, 2.078, 1.603], [-2.078, 6.233, 1.603], [-4.156, 2.078, 3.206], [-4.156, 6.233, 3.206], [-4.156, 10.389, 3.206], [0.0, 2.078, 3.206], [0.0, 6.233, 3.206], [-4.156, 4.156, 4.554], [-4.156, 8.311, 4.554], [0.0, 0.0, 4.554], [0.0, 4.156, 4.554], [0.0, 8.311, 4.554], [-6.233, 4.151, 5.913], [-6.234, 8.299, 5.897], [2.081, 8.315, 5.907], [-2.08, 4.142, 5.906], [-2.076, 8.316, 5.898], [-2.092, 6.234, 7.49], [2.095, 6.222, 7.493], [-6.254, 6.233, 7.52], [-2.055, 10.38, 7.522], [-2.078, 2.072, 7.533], [0.0, 6.224, 9.058], [-4.162, 6.272, 9.108], [-4.144, 10.331, 9.111], [-0.003, 2.032, 9.147], [-4.149, 2.105, 9.151], [-0.011, 4.164, 10.425], [0.016, 8.282, 10.429], [-4.171, 4.23, 10.479], [-4.13, 12.376, 10.477], [-4.152, 8.299, 10.534], [-2.067, 4.254, 11.792], [2.079, 8.184, 11.784], [2.025, 4.149, 11.851], [-2.021, 8.282, 11.858], [-6.227, 4.153, 11.861], [-2.088, 2.059, 13.24], [-1.421, 10.367, 13.383], [-6.902, 6.24, 13.403], [1.683, 6.172, 13.546], [-1.713, 6.257, 13.57], [-0.507, 1.813, 15.419], [-3.681, 2.228, 15.411], [-0.221, 4.728, 15.509], [0.19, 7.62, 15.496], [-5.617, 8.41, 15.559], [-2.75, 8.078, 15.573], [-3.157, 5.142, 15.658], [3.113, 7.204, 15.674], [-2.41, 10.959, 15.825], [-5.946, 5.517, 15.827], [-1.895, 3.367, 17.161], [1.849, 8.984, 17.161], [0.962, 3.096, 17.278], [1.422, 5.915, 17.266], [-1.461, 6.42, 17.263], [-0.999, 9.237, 17.269], [-4.041, 9.614, 17.338], [-4.326, 6.87, 17.337], [-4.706, 3.804, 17.337], [-7.8, 4.378, 17.345], [-3.097, 5.12, 18.955], [-3.532, 2.196, 18.976], [0.214, 7.619, 18.938], [-0.263, 4.721, 18.939], [-6.039, 5.549, 18.949], [-2.316, 10.939, 18.941], [-2.689, 8.048, 19.017], [-0.676, 1.833, 18.971], [3.054, 7.212, 18.953], [-5.67, 8.441, 19.021], [-4.802, 3.874, 20.627], [-1.029, 9.299, 20.653], [-1.451, 6.375, 20.656], [-1.903, 3.462, 20.671], [-7.722, 4.3, 20.62], [-3.981, 9.73, 20.636], [-4.383, 6.761, 20.634], [1.857, 8.871, 20.669], [1.411, 5.97, 20.652], [0.982, 3.032, 20.649], [-3.157, 5.133, 22.322], [-3.563, 2.224, 22.358], [0.201, 7.625, 22.344], [-0.228, 4.701, 22.332], [-6.066, 5.538, 22.317], [-2.318, 10.961, 22.327], [-2.737, 8.051, 22.288], [-0.641, 1.788, 22.361], [3.11, 7.202, 22.336], [-5.634, 8.445, 22.3], [-4.848, 3.914, 24.024], [-1.09, 9.277, 23.988], [-1.495, 6.384, 23.963], [-1.898, 3.476, 23.994], [-7.707, 4.293, 24.079], [-3.978, 9.699, 24.03], [-4.416, 6.822, 23.999], [1.882, 8.836, 24.029], [1.46, 5.924, 24.001], [1.031, 3.038, 24.03], [-3.14, 5.187, 25.64], [-3.565, 2.215, 25.619], [0.166, 7.564, 25.635], [-0.259, 4.713, 25.676], [-6.028, 5.592, 25.765], [-2.302, 10.921, 25.73], [-2.71, 8.035, 25.686], [-0.667, 1.825, 25.726], [3.061, 7.152, 25.762], [-5.64, 8.452, 25.733]]}}, {"contact_face": "(101)", "contact_strains_percent": [1.8, -2.6], "area_angstrom2": 51.8, "formula": "Al12As24Au25Cu23In15", "electron_barrier_eV": 0.72, "hole_barrier_eV": 0.64, "interface_energy_J_per_m2": 0.7, "rough_electron_barriers_at_the_semiconductors_upper_and_lower_faces_from_the_field_in_its_middle_eV": [0.8, 0.64], "k_mesh": [6, 4, 1], "largest_force_eV_per_angstrom": 0.055, "relaxation_settled": true, "thickest_mixed_layer_angstrom": 0.0, "contact_atoms": 48, "contact_atoms_over_3.6_angstrom_from_the_semiconductors": 32, "structure_from_the_learned_potential": {"lattice_angstrom": [[4.156, 4.156, 0.0], [-8.311, 4.156, 0.0], [2.293, -4.182, 39.422]], "species": ["Au", "Au", "Au", "Au", "Cu", "Cu", "Cu", "Cu", "Cu", "Cu", "Cu", "Cu", "Au", "Au", "Au", "Au", "In", "In", "In", "As", "As", "As", "Al", "Al", "Al", "As", "As", "As", "In", "In", "In", "As", "As", "As", "Al", "Al", "Al", "As", "As", "As", "In", "In", "In", "As", "As", "As", "Al", "Al", "Al", "As", "As", "As", "In", "In", "In", "As", "As", "As", "Al", "Al", "Al", "As", "As", "As", "In", "In", "In", "Au", "Cu", "Au", "Au", "Au", "Au", "Cu", "Cu", "Au", "Au", "Cu", "Cu", "Au", "Cu", "Cu", "Au", "Au", "Au", "Au", "Au", "Cu", "Cu", "Cu", "Cu", "Au", "Au", "Au", "Au", "Cu", "Cu", "Cu", "Cu"], "cartesian_positions_angstrom": [[0.774, 5.222, -14.862], [-1.27, 3.162, -14.892], [-6.444, 4.162, -14.853], [-4.404, 6.259, -14.822], [-0.737, 0.551, -14.627], [1.311, 2.613, -14.598], [-1.836, 5.709, -14.701], [-3.836, 3.701, -14.682], [-2.037, 1.847, -12.783], [-3.105, 6.99, -12.636], [0.023, 3.89, -12.633], [-5.172, 4.998, -12.572], [-4.646, 2.397, -12.532], [2.604, 3.486, -12.356], [0.532, 1.266, -12.39], [-2.554, 4.382, -12.256], [-2.066, 2.247, -10.3], [-2.082, 6.269, -10.26], [-6.211, 6.033, -10.199], [-4.136, 6.234, -8.598], [-0.011, 2.097, -8.624], [0.017, 6.238, -8.639], [-4.138, 4.143, -7.244], [-0.017, 0.024, -7.25], [0.013, 4.169, -7.257], [-6.232, 4.156, -5.921], [2.075, 4.156, -5.904], [-2.063, 4.155, -5.908], [-2.078, 6.233, -4.298], [-6.233, 6.233, -4.298], [-2.078, 2.078, -4.298], [-4.156, 2.078, -2.695], [-4.156, 6.233, -2.695], [0.0, 2.078, -2.695], [-4.156, 4.156, -1.348], [0.0, 0.0, -1.348], [0.0, 4.156, -1.348], [-6.233, 4.156, 0.0], [2.078, 4.156, 0.0], [-2.078, 4.156, 0.0], [-2.078, 6.233, 1.603], [-6.233, 6.233, 1.603], [-2.078, 2.078, 1.603], [-4.156, 2.078, 3.206], [-4.156, 6.233, 3.206], [0.0, 2.078, 3.206], [-4.156, 4.156, 4.554], [0.0, 0.0, 4.554], [0.0, 4.156, 4.554], [-6.239, 4.16, 5.9], [2.078, 4.15, 5.91], [-2.073, 4.141, 5.901], [-2.082, 6.228, 7.49], [2.057, 2.074, 7.521], [-2.066, 2.071, 7.521], [-4.152, 6.187, 9.101], [-4.166, 2.105, 9.103], [-0.004, 2.071, 9.161], [-4.132, 8.24, 10.451], [-0.03, 4.21, 10.456], [-4.155, 4.146, 10.508], [2.075, 4.136, 11.755], [-6.236, 4.103, 11.871], [-2.08, 4.176, 11.882], [1.485, 2.088, 13.316], [-1.507, 2.024, 13.322], [-2.088, 6.226, 13.592], [2.051, 4.134, 15.357], [-0.011, 2.076, 15.601], [-3.588, 7.743, 15.566], [-0.604, 4.7, 15.556], [-2.699, 2.671, 15.714], [-5.628, 5.598, 15.716], [-3.099, 5.223, 15.924], [-5.244, 3.061, 15.925], [-0.856, 0.849, 17.898], [1.223, 2.894, 17.932], [-1.34, 3.455, 17.861], [-6.595, 4.433, 17.896], [-3.969, 3.945, 18.076], [0.673, 5.47, 17.877], [-4.46, 6.573, 17.909], [-1.883, 6.012, 18.195], [-2.346, 2.326, 20.101], [-5.479, 5.458, 20.115], [-0.275, 4.404, 20.154], [-3.395, 7.526, 20.162], [-2.9, 4.899, 20.37], [2.32, 3.897, 20.164], [-4.922, 2.877, 20.361], [0.235, 1.811, 20.17], [-3.703, 3.676, 22.578], [1.475, 2.661, 22.434], [-1.618, 5.759, 22.533], [-0.593, 0.568, 22.424], [-4.239, 6.265, 22.342], [0.981, 5.255, 22.336], [-6.291, 4.219, 22.322], [-1.126, 3.153, 22.343]]}, "structure_relaxed_in_r2scan": {"lattice_angstrom": [[4.156, 4.156, 0.0], [-8.311, 4.156, 0.0], [2.352, -4.202, 39.517]], "species": ["Au", "Au", "Au", "Au", "Cu", "Cu", "Cu", "Cu", "Cu", "Cu", "Cu", "Cu", "Au", "Au", "Au", "Au", "In", "In", "In", "As", "As", "As", "Al", "Al", "Al", "As", "As", "As", "In", "In", "In", "As", "As", "As", "Al", "Al", "Al", "As", "As", "As", "In", "In", "In", "As", "As", "As", "Al", "Al", "Al", "As", "As", "As", "In", "In", "In", "As", "As", "As", "Al", "Al", "Al", "As", "As", "As", "In", "In", "In", "Au", "Cu", "Au", "Au", "Au", "Au", "Cu", "Cu", "Au", "Au", "Cu", "Cu", "Au", "Cu", "Cu", "Au", "Au", "Au", "Au", "Au", "Cu", "Cu", "Cu", "Cu", "Au", "Au", "Au", "Au", "Cu", "Cu", "Cu", "Cu"], "cartesian_positions_angstrom": [[0.748, 5.239, -14.911], [-1.309, 3.165, -14.951], [-6.47, 4.166, -14.927], [-4.434, 6.269, -14.861], [-0.752, 0.569, -14.645], [1.267, 2.604, -14.62], [-1.866, 5.715, -14.678], [-3.864, 3.72, -14.646], [-2.034, 1.806, -12.785], [-3.071, 6.981, -12.658], [0.027, 3.869, -12.709], [-5.183, 4.94, -12.595], [-4.638, 2.348, -12.492], [2.623, 3.428, -12.402], [0.53, 1.247, -12.376], [-2.545, 4.368, -12.265], [-2.04, 2.332, -10.297], [-2.078, 6.228, -10.229], [-6.19, 6.04, -10.205], [-4.135, 6.23, -8.564], [0.011, 2.103, -8.601], [0.037, 6.238, -8.617], [-4.138, 4.138, -7.226], [-0.01, 0.026, -7.241], [0.024, 4.171, -7.241], [-6.233, 4.157, -5.905], [2.085, 4.159, -5.889], [-2.057, 4.155, -5.896], [-2.078, 6.233, -4.298], [-6.233, 6.233, -4.298], [-2.078, 2.078, -4.298], [-4.156, 2.078, -2.695], [-4.156, 6.233, -2.695], [0.0, 2.078, -2.695], [-4.156, 4.156, -1.348], [0.0, 0.0, -1.348], [0.0, 4.156, -1.348], [-6.233, 4.156, 0.0], [2.078, 4.156, 0.0], [-2.078, 4.156, 0.0], [-2.078, 6.233, 1.603], [-6.233, 6.233, 1.603], [-2.078, 2.078, 1.603], [-4.156, 2.078, 3.206], [-4.156, 6.233, 3.206], [0.0, 2.078, 3.206], [-4.156, 4.156, 4.554], [0.0, 0.0, 4.554], [0.0, 4.156, 4.554], [-6.24, 4.162, 5.893], [2.076, 4.153, 5.901], [-2.074, 4.145, 5.893], [-2.085, 6.231, 7.477], [2.055, 2.077, 7.507], [-2.069, 2.073, 7.507], [-4.158, 6.194, 9.071], [-4.17, 2.11, 9.071], [-0.008, 2.072, 9.126], [-4.141, 8.246, 10.414], [-0.04, 4.209, 10.41], [-4.167, 4.152, 10.467], [2.062, 4.147, 11.702], [-6.25, 4.114, 11.824], [-2.087, 4.189, 11.819], [1.536, 2.109, 13.31], [-1.595, 2.034, 13.306], [-2.092, 6.23, 13.556], [2.044, 4.155, 15.428], [-0.033, 2.082, 15.573], [-3.591, 7.76, 15.541], [-0.622, 4.714, 15.535], [-2.712, 2.693, 15.711], [-5.653, 5.616, 15.717], [-3.11, 5.253, 15.913], [-5.258, 3.067, 15.908], [-0.844, 0.842, 17.969], [1.236, 2.881, 18.0], [-1.316, 3.45, 17.837], [-6.587, 4.41, 17.878], [-3.959, 3.936, 18.085], [0.679, 5.446, 17.867], [-4.436, 6.571, 17.894], [-1.876, 6.003, 18.216], [-2.368, 2.355, 20.086], [-5.508, 5.488, 20.1], [-0.305, 4.432, 20.162], [-3.408, 7.553, 20.163], [-2.938, 4.911, 20.407], [2.297, 3.924, 20.252], [-4.928, 2.915, 20.402], [0.213, 1.838, 20.271], [-3.657, 3.636, 22.656], [1.527, 2.62, 22.527], [-1.58, 5.721, 22.576], [-0.545, 0.523, 22.511], [-4.202, 6.221, 22.337], [1.038, 5.227, 22.337], [-6.237, 4.189, 22.336], [-1.087, 3.1, 22.349]]}}], "notes_on_the_results": {"notes": ["the search could add or remove atoms at the chemical potentials given, as if from a reservoir, and the interface energy includes what that gained; had the two crystals been their only source, with pure elements left over or the alloy's proportions shifted, the same cells would give 0.79 J/m², or less if those elements reacted in turn", "along (001) this ordered alloy is a stack of pure planes, and the search tried only three of each face's four endings, so which parent compound's layer meets the contact, and a surplus of up to a plane, may come from that limit or from only a slight preference"]}, "run_times": ["structure search with the learned potential PET-MAD, 7 runs (99 to 176 atoms): 362 to 753 s each on 16 vCPUs (AMD EPYC, Intel Xeon).", "r²SCAN relaxation in our DFT code, 4 runs (99 to 176 atoms): 102 to 376 s each on 16 vCPUs (AMD EPYC, Intel Xeon).", "r²SCAN single point in our DFT code (140 atoms): 2,068 s on 16 vCPUs (AMD EPYC).", "r²SCAN single point in our DFT code, 2 runs (99 to 131 atoms): 241 to 346 s each on 16 vCPUs (AMD EPYC, Intel Xeon).", "r²SCAN single point in our DFT code (176 atoms): 751 s on 60 vCPUs (Intel Xeon)."]}